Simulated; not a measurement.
{"formula": "YSeS", "space_group": "Immm", "property": "phonon spectrum", "method": {"name": "harmonic phonons by finite displacements in r²SCAN", "program": "Our DFT code for the forces and phonopy 4.13 for the interpolation, with our own scripts for the force constants and sums", "known_error": "In our tests of r²SCAN, 11 of 136 crystals with a measured structure had an imaginary mode, and in 7 crystals whose lowest mode was at 20i to 73i cm⁻¹, VASP's lay within 9 cm⁻¹ of it."}, "notes": ["The force constants are from frozen waves at 5 distinct wavevectors, on a superlattice that is at least 8 Å across.", "The LO–TO splitting is from Born charges and ε∞ found by perturbation theory in our DFT code with r²SCAN.", "The optical frequencies at Γ are without the shift of the longitudinal modes.", "The zone's boundary is listed only where a wave doubles the cell.", "The dispersion's lines are in the reciprocal axes of the conventional cell, and run from Γ up to the wave that doubles the primitive cell. A point with * is interpolated, which is least sure for the lowest branches, and can make a real mode imaginary. At ζ = 0 the longitudinal modes have their shift for that direction. On a superlattice under 10 Å across, a low mode with * can be off by half or more, as one was in our test of HfVGe.", "A negative frequency is an imaginary one.", "Wavevectors q are in the reciprocal axes of the conventional cell."], "caution": "Some of these results are doubtful; see the notes after them.", "values": {"has_imaginary_modes": true, "most_imaginary_frequency_cm-1": -97, "most_imaginary_at": "q = (0, 0, 1)", "highest_frequency_cm-1": 323, "optical_frequencies_at_gamma_cm-1": [-96, 27, 86, 102, 105, 108, 126, 175, 217, 240, 261, 263, 273, 282, 284], "highest_longitudinal_frequency_at_gamma_cm-1": 319, "frequencies_at_zone_boundary_cm-1": {"q = (0, 0, 1)": [-97, 25, 52, 63, 64, 67, 96, 99, 116, 125, 175, 216, 244, 257, 263, 280, 284, 323], "q = (0, 1/2, 1/2)": [-59, 42, 60, 73, 89, 95, 97, 120, 123, 158, 161, 251, 252, 258, 258, 285, 290, 309], "q = (1/2, 0, 1/2)": [21, 55, 80, 87, 94, 96, 97, 102, 123, 142, 172, 252, 252, 259, 263, 276, 276, 286], "q = (1/2, 1/2, 0)": [75, 85, 91, 101, 108, 110, 111, 118, 126, 165, 182, 221, 222, 254, 257, 296, 304, 306]}, "dispersion_cm-1": {"(ζ, 0, 0)": {"ζ = 0": [-96, 0, 0, 0, 27, 102, 105, 108, 117, 126, 175, 217, 261, 263, 273, 282, 284, 317], "ζ = 1/4*": [-55, 25, 45, 51, 96, 101, 103, 113, 125, 126, 157, 226, 257, 265, 270, 276, 279, 309], "ζ = 1/2*": [22, 55, 80, 93, 93, 95, 96, 97, 125, 141, 173, 250, 254, 260, 263, 276, 277, 286], "ζ = 3/4*": [-56, 23, 69, 75, 82, 89, 101, 110, 116, 157, 163, 227, 254, 270, 274, 275, 277, 285], "ζ = 1": [-97, 25, 52, 63, 64, 67, 96, 99, 116, 125, 175, 216, 244, 257, 263, 280, 284, 323]}, "(0, ζ, 0)": {"ζ = 0": [-96, 0, 0, 0, 27, 86, 102, 105, 108, 126, 175, 240, 261, 263, 273, 280, 282, 284], "ζ = 1/4*": [-82, 29, 33, 54, 70, 85, 104, 108, 124, 143, 166, 243, 260, 261, 261, 284, 291, 294], "ζ = 1/2*": [-59, 42, 59, 75, 89, 92, 96, 112, 138, 153, 163, 250, 253, 254, 263, 288, 289, 307], "ζ = 3/4*": [-83, 50, 61, 76, 77, 81, 95, 108, 125, 144, 149, 247, 250, 259, 266, 273, 287, 313], "ζ = 1": [-97, 25, 52, 63, 64, 67, 96, 99, 116, 125, 175, 216, 244, 257, 263, 280, 284, 323]}, "(0, 0, ζ)": {"ζ = 0": [-96, 0, 0, 0, 27, 86, 102, 105, 108, 155, 175, 217, 240, 261, 263, 282, 284, 319], "ζ = 1/4*": [-96, 15, 18, 27, 31, 86, 94, 104, 114, 151, 175, 217, 241, 260, 263, 281, 284, 320], "ζ = 1/2*": [-96, 26, 30, 36, 60, 82, 83, 100, 121, 140, 176, 216, 242, 258, 263, 281, 284, 322], "ζ = 3/4*": [-97, 25, 44, 51, 72, 76, 85, 97, 124, 127, 175, 216, 244, 257, 263, 280, 284, 323], "ζ = 1": [-97, 25, 52, 63, 64, 67, 96, 99, 116, 125, 175, 216, 244, 257, 263, 280, 284, 323]}}, "density_of_states": {"bin_width_cm-1": 20, "percent_of_modes": [0, 3, 5, 8, 12, 13, 6, 6, 4, 0, 0, 6, 9, 9, 10, 5, 0], "percent_imaginary": 2.9}, "mean_frequency_cm-1": null, "zero_point_energy_meV_per_atom": null, "vibrational_entropy_J_per_K_mol_atoms": null, "isochoric_heat_capacity_J_per_K_mol_atoms": null}, "structure": {"cell": {"a": 4.036, "b": 5.431, "c": 13.13}, "sites": [["Y", "4i", 0, 0, 0.3449], ["Se", "4g", 0, 0.2801, 0], ["S", "4j", 0.5, 0, 0.2116]], "relaxed_in": "r²SCAN", "starting_structure": "a calculated one from the Alexandria database"}, "ground_state": {"method": "r²SCAN", "program": "our DFT code", "energy_above_hull_meV_per_atom": 16, "magnetic_order": "none"}, "notes_on_the_results": {"notes": ["There are imaginary modes at 3 of the 5 wavevectors that were calculated. The lowest calculated mode is 97i cm⁻¹ at the zone-boundary point q = (0, 0, 1). It has 100% of its kinetic energy on Se, and moves the atoms mostly along a. Se moves furthest. So the crystal would distort at 0 K, unless zero-point motion prevents it. Heat can make such a structure stable, which harmonic phonons can't show.", "The sums over the modes don't count as values, since they need every mode to be real. With every imaginary mode, which is 2.9% of all, taken as a real one of the same size, the sums over the zone give a mean frequency of 165 cm⁻¹, a zero-point energy of 30.7 meV per atom, and at 298 K an entropy of 35.9 and a heat capacity of 23.4 J/(K·mol of atoms). The lowest gap in the spectrum runs from 182 to 216 cm⁻¹.", "The remaining notes are on the crystal's structure and ground state.", "An estimate puts this formula's other structure higher. It rests on a stored DFT result in our DFT code's r²SCAN+rVV10, shifted by a fit to the scale of our DFT code's r²SCAN. Only the shift depends on a structure that a learned potential relaxed.", "At its size, the gap in r²SCAN is typically 20 to 40% too narrow, by our tests, and can be under half the real one."]}, "run_times": {"this_property": ["Our DFT code, r²SCAN single point (6 atoms, 384 k-points): 15 s on 4 vCPUs (AMD EPYC).", "Our DFT code, r²SCAN single point, 26 runs: from 11 s (6 atoms, 384 k-points) to 34 s (12 atoms, 192 k-points) on 16 vCPUs (AMD EPYC), summing to 7.9 min.", "Our DFT code, r²SCAN DFPT permittivity and Born charges with their ground state (6 atoms, 200 k-points, 1,600-point k-mesh for the density and further k-points of its own for the field's response): 59 s on 16 vCPUs (AMD EPYC).", "phonopy, phonon spectrum and thermal properties from given force constants (6 atoms): 2 s on 4 vCPUs (Intel Xeon).", "phonopy, phonon density of states from given force constants (6 atoms): 2 s on 4 vCPUs (Intel Xeon).", "phonopy, phonon dispersion from given force constants (6 atoms): 2 s on 4 vCPUs (Intel Xeon).", "Together these used 2.4 vCPU-hours."]}}